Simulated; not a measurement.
{"formula": "Sr2MnIrO6", "space_group": "I4/m", "property": "orbital make-up of the electronic states", "method": {"name": "r²SCAN+U (U = 1.7 eV on Mn), with Löwdin's projections of the states", "program": "our DFT code", "known_error": "In our tests on eleven compounds of Cr to Ni, VASP's U, which acts on other orbitals than our DFT code's, gave the d states 1 to 9 points more of the valence edge, in one made the lowest empty state another band's, and moved the d states' centre up by up to 0.4 eV and the anion's p down by up to 0.6 in the five where those were compared, while another choice of orbitals often changes a share by 10 to 60% of itself."}, "notes": ["Our DFT code projects the states on free atoms' orbitals, made orthogonal by Löwdin's method, and our own script averages over energy, so counts and shares are approximate.", "A shell's centre is the mean energy of the middle 80% of its filled states, over all its element's atoms, and its marks are the means around their 10% and 90% points. Its count includes its share of the bonds, so a formally empty shell has one too.", "What a shell has below the lowest energy that is counted, as in the 2s bands of N, O and F, is left out, so its count can be short.", "Energies are from the Fermi level, and states are counted down to −12 eV. A shell may have gaps between its marks, so its centre is a mean and needn't be a level. Weight in a distant band can pull a mark far out, and the centre too.", "The U lowers the filled states of the shell that it acts on and raises the empty ones, so these figures depend on its size.", "Densities of states are of both spins, and are converged to about 5%, except beside narrow peaks and in dips. Those at the Fermi level are averaged over about 0.1 eV, so beside a steep edge they take in its tail.", "The rest of the states lies in shells that aren't named, such as most elements' outer s, or in no orbital, as between the atoms. Most metals' empty p shells aren't projected on, so their neighbours' counts and shares take in part of that weight.", "The empty d shell of Sr is projected on for the shares, and not for the counts.", "The d shell of Sr is wide enough to take in part of the neighbours' states, so its weight at the Fermi level can be too high.", "These states are calculated without spin–orbit coupling, which would split Ir 5d.", "The remaining notes are on the crystal's structure and ground state.", "The magnetic orders were compared without spin–orbit coupling, which is strong on Ir, and can change which is lowest.", "r²SCAN+U can choose the wrong magnetic order, or give one to a crystal that really has none."], "caution": "The crystal's structure or ground state is in some doubt; see the notes after the results.", "structure": {"cell": {"a": 5.408, "c": 8.318}, "sites": [["Sr", "4d", 0, 0.5, 0.25], ["Mn", "2a", 0, 0, 0], ["Ir", "2b", 0, 0, 0.5], ["O", "4e", 0, 0, 0.2664], ["O", "8h", 0.1954, 0.2981, 0]], "relaxed_in": "r²SCAN+U (U = 1.7 eV on Mn)", "starting_structure": "a calculated one from the Alexandria database"}, "values": {"filled_shells": {"Mn 3d": {"electrons_per_atom": 4.9, "centre_eV": -4.35, "lower_mark_eV": -6.7, "upper_mark_eV": -1.7}, "Ir 5d": {"electrons_per_atom": 6.3, "centre_eV": -4.98, "lower_mark_eV": -7.4, "upper_mark_eV": -0.8}, "O 2p": {"electrons_per_atom": 5.1, "centre_eV": -3.96, "lower_mark_eV": -6.9, "upper_mark_eV": -1.7}}, "states_at_the_fermi_level_per_eV_per_atom": 0.42, "mean_states_per_eV_per_atom_in_ranges_from_the_fermi_level": {"−1.5 to 0 eV": 0.3, "−0.3 to 0 eV": 0.2, "0 to 0.3 eV": 0.65, "0 to 1.5 eV": 0.2}, "shares_at_the_fermi_level_percent": {"Ir 5d": 51, "O 2p": 41, "Sr 4d": 3, "Mn 3d": 2, "the rest": 3}, "states_at_the_fermi_level_per_eV_per_atom_of_its_element": {"Sr 4d": 0.062, "Mn 3d": 0.083, "Ir 5d": 2.14, "O 2p": 0.28}}, "ground_state": {"method": "r²SCAN+U", "program": "our DFT code", "energy_above_hull_meV_per_atom": 19, "magnetic_order": "antiferromagnetic", "kind_of_order_is_decided_in_this_method": false}, "notes_on_the_results": {"notes": ["Within 1.5 eV of the Fermi level the density of states, per eV and atom and averaged over about 0.1 eV, is highest (0.79) at −1.15 eV. It stays above half of that from −1.33 to −0.98 eV. Within 1.5 eV of the Fermi level it is lowest (0.005) at +1.40 eV.", "The remaining notes are on the crystal's structure and ground state.", "The Mn and Ir ions lie on a symmetry axis and, by a rough count from the net moment, may have their d level partly filled. Uniform strains that split it led to no clearly lower state, but no run started from a Jahn–Teller distortion that alternates from ion to ion. So r²SCAN+U could have missed a gap that needs such a distortion, or an order of the orbitals or charges.", "The electrons with a U may settle in several states, and this is the lowest that a search found in this cell.", "The crystal comes out as a metal with its U, which suits insulators: a U favours moments, and an order of charges or orbitals that would open a gap can be missed."]}, "run_times": {"this_property": ["Our DFT code, r²SCAN+U single point with density of states, 2 runs (20 atoms, 245 k-points, 1,152-point k-mesh for the density of states, spin-polarised): 46 to 47 s each on 16 vCPUs (AMD EPYC).", "Of these, the runs added for the analysis of the shells (methods run: r²SCAN+U) used 12 vCPU-minutes.", "Of these, the runs added for the analysis of the Fermi level (methods run: r²SCAN+U) used 13 vCPU-minutes.", "A calculation may also rest on runs that weren't added for it."]}}